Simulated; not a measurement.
{"material": "amorphous SiO₂/largely crystalline HfO₂ with an oxide layer of 75% Mg and 25% B", "family": "dipole layers between amorphous silica and largely crystalline hafnia", "design": {"dopant": "Mg", "codopant": "B", "share": 25}, "added_cations_1e14_per_cm2": {"B": 1.81, "Mg": 5.44}, "method": "Learned potentials made this structure. NEP89 quenched the two films, and PET-MAD relaxed them, and then, with every mass set to 25 u, melted the middle of the stack at 5000 K, held it at 3200 K for 4.5 ps, cooled it to 1400 K in 9 ps and then to 100 K, and relaxed it. r²SCAN at 500 eV (PAW, Γ point, dipole correction) then relaxed it for up to 12 steps, towards 0.12 eV/Å. Atoms tagged 0 stayed where the potentials put them, and those tagged 2 moved as one body. The undoped stacks' and crystalline oxides' values were calculated beforehand in the DFT code, with the same PAW files. A threshold shift is the vacuum step of a blank, which is the same stack with a layer of HfO₂, less this stack's.", "check_against_measurements": "This method missed its check: for six elements, differences between mean shifts were 0.32 V off, where 0.25 was allowed and predicting no change gives 0.44. That supports a large change's direction, and not its size. The other quantities are unchecked.", "limits": "There is no silicon channel, gate metal or fixed charge, and the layer was put at the interface by hand. The potentials have no explicit long-range electrostatics. PET-MAD's energies favour large dipoles more than r²SCAN's do, so it probably exaggerates differences between layers. The slab's free faces can set its gap. The melt's height is fixed by an assumed volume for each oxide, which the added thickness mostly repeats.", "note": "This is one small glass. Its step scatters from glass to glass by 0.6 to 1.2 V, depending on the layer, so only the mean of many is a prediction. A state's shares are as the DFT code divides it among the atoms, and another division would give other shares.", "zero_of_the_shifts": "The blank only adds HfO₂ to HfO₂, which should shift nothing, yet its vacuum step lies 0.26 ± 0.05 V from that of the stack with no layer, for an unknown cause. So the zero of these shifts is unsure by about that much, and those from the blank were mostly more negative than the measured ones. This layer's mean shift is negative from the blank and positive from the stack with no layer, so the calculation doesn't show which way it moves a threshold.", "threshold_shift_of_all_cells_V": {"mean": -0.248, "standard_error": 0.075, "cells": 127, "mean_from_the_stack_with_no_layer": 0.017}, "r2SCAN": {"vacuum_step_hafnia_less_silica_eV": -1.258, "slab_gap_eV": 4.064, "highest_filled_state_shares": {"O": 0.96, "Si": 0.04, "Hf": 0.0, "B": 0.0, "Mg": 0.0}, "lowest_empty_state_shares": {"O": 0.4, "Si": 0.0, "Hf": 0.59, "B": 0.0, "Mg": 0.0}, "threshold_shift_V": -0.565, "largest_force_left_eV_per_angstrom": 0.09, "dopants": {"B": {"effective_coordination_number": 3.41, "oxygen_bond_angstrom": 1.441, "share_of_its_oxygens_on_Si": 0.29, "share_of_its_oxygens_on_Hf": 0.57}, "Mg": {"effective_coordination_number": 3.79, "oxygen_bond_angstrom": 1.994, "share_of_its_oxygens_on_Si": 0.44, "share_of_its_oxygens_on_Hf": 0.56}}, "Si_O_Si_bridges": 44, "oxygens_on_one_Si": 9, "O_O_bonds": 0}, "structure_from_the_learned_potentials": {"cell_angstrom": [10.5, 10.5, 28.0], "elements": "O O Si O O O O O O Si Si Si Si O O Si O Si O O O Si Si O O Si O O Si O O O O Si O Si Si O O Si O O O O O O O O Si O O O Si O O O O Si Si Si Si O Si Si O O O O O Si O O Hf O O Hf O Hf Hf O O O Hf Hf O O Hf O Hf O Hf O O O Hf O Hf O O O O O Hf O O O O O O O O O O O O O O O O Hf O O Hf Hf O O O Hf O O Hf Hf O O O Hf O O Hf Hf O Hf Hf Hf O O B Mg Mg O O O O Mg Mg O Mg B O O Mg", "tags": "11001001010010001110111011101010100111100110100101100101011000010011101021212121212121112222221211111221222211121111211111121122221122221221212211111111111111111", "positions_angstrom": [[0.585, 10.495, 12.127], [7.676, 8.745, 11.908], [0.344, 5.976, 6.093], [9.718, 9.804, 5.282], [2.704, 1.48, 11.687], [4.152, 6.838, 7.78], [7.251, 0.693, 5.166], [1.048, 2.34, 13.207], [0.529, 8.757, 7.4], [6.805, 9.95, 11.268], [0.458, 9.596, 8.772], [3.5, 6.407, 6.353], [7.434, 7.533, 12.988], [6.832, 5.11, 6.643], [0.654, 3.058, 7.825], [5.507, 4.121, 6.511], [6.95, 10.206, 9.675], [1.013, 9.069, 11.117], [7.464, 5.266, 8.958], [6.113, 8.684, 7.786], [2.713, 2.29, 9.232], [6.236, 4.173, 9.263], [0.006, 7.232, 13.264], [4.323, 5.068, 5.896], [2.664, 9.061, 11.8], [3.951, 9.298, 10.859], [6.494, 6.336, 12.402], [5.189, 3.599, 8.019], [1.11, 2.049, 8.968], [5.562, 2.706, 5.639], [7.247, 0.966, 11.865], [8.28, 10.356, 7.369], [8.319, 1.049, 17.466], [6.818, 10.139, 8.052], [4.544, 0.043, 5.249], [3.649, 1.572, 10.344], [5.853, 4.846, 12.186], [4.45, 8.181, 9.81], [10.035, 9.388, 10.079], [5.759, 1.071, 5.803], [3.595, 9.379, 7.4], [5.282, 9.666, 11.767], [7.05, 2.815, 9.748], [9.48, 6.137, 7.023], [6.929, 3.526, 12.272], [8.721, 3.647, 7.373], [3.735, 7.748, 5.391], [1.776, 9.09, 9.619], [0.486, 8.895, 5.766], [3.921, 0.099, 9.851], [8.881, 6.804, 13.314], [1.92, 6.02, 6.571], [4.563, 8.34, 8.204], [0.452, 2.21, 10.481], [1.916, 9.595, 5.321], [5.455, 4.785, 10.568], [0.292, 7.362, 5.197], [3.52, 9.503, 15.436], [6.591, 2.324, 11.216], [8.717, 0.44, 5.898], [3.476, 9.358, 5.772], [0.119, 4.393, 5.614], [10.071, 3.192, 6.608], [1.042, 1.537, 11.825], [9.642, 1.796, 5.896], [0.574, 0.648, 8.396], [4.712, 4.387, 13.234], [4.976, 2.161, 11.029], [6.549, 5.227, 14.93], [8.234, 5.179, 7.51], [0.418, 7.707, 11.789], [5.866, 0.78, 7.399], [6.571, 5.899, 21.308], [9.247, 3.932, 14.063], [4.822, 7.012, 21.017], [8.426, 5.199, 15.292], [6.57, 4.526, 22.78], [4.812, 3.989, 18.672], [1.324, 3.235, 22.408], [8.692, 3.712, 16.681], [3.073, 4.526, 22.778], [6.423, 0.083, 19.063], [8.322, 8.485, 22.403], [2.916, 1.947, 16.93], [1.325, 9.74, 20.821], [1.223, 0.721, 17.193], [8.242, 4.256, 18.654], [1.2, 3.289, 16.659], [3.071, 5.899, 21.305], [3.072, 9.776, 22.78], [10.072, 0.652, 21.304], [10.072, 4.528, 22.78], [3.072, 2.085, 22.834], [6.572, 7.335, 22.832], [1.361, 9.895, 18.713], [1.324, 4.49, 20.824], [9.443, 7.078, 17.752], [6.498, 5.862, 19.227], [4.562, 5.059, 16.933], [6.52, 2.338, 15.007], [5.425, 7.633, 17.962], [8.32, 4.49, 20.825], [8.322, 3.235, 22.407], [2.496, 10.492, 14.646], [10.072, 2.087, 22.832], [3.071, 7.335, 22.83], [4.822, 1.764, 21.017], [10.072, 7.338, 22.831], [2.895, 3.128, 18.61], [2.916, 8.037, 15.885], [10.076, 3.232, 18.74], [8.32, 9.74, 20.82], [6.64, 9.802, 16.168], [10.111, 0.414, 19.279], [10.234, 8.859, 17.921], [3.141, 0.436, 19.179], [8.322, 7.014, 21.016], [2.899, 8.43, 18.618], [6.652, 3.217, 18.899], [5.203, 3.804, 15.189], [7.733, 8.008, 18.498], [3.368, 2.739, 15.116], [10.01, 2.002, 16.899], [6.572, 0.649, 21.307], [10.017, 5.756, 19.106], [3.195, 5.598, 19.183], [10.071, 9.778, 22.773], [1.323, 8.485, 22.404], [4.822, 9.737, 20.823], [1.324, 1.767, 21.017], [8.366, 9.993, 18.67], [1.275, 4.404, 18.497], [4.823, 4.488, 20.822], [6.573, 2.085, 22.833], [6.573, 9.776, 22.779], [4.822, 8.483, 22.406], [9.803, 6.547, 15.94], [8.322, 1.766, 21.016], [3.072, 0.649, 21.308], [3.488, 6.748, 17.541], [1.322, 7.015, 21.015], [4.67, 9.596, 18.656], [10.071, 5.9, 21.308], [4.823, 3.234, 22.406], [0.317, 8.433, 14.316], [3.922, 10.37, 16.812], [6.201, 9.111, 15.112], [0.661, 4.033, 14.071], [6.493, 1.234, 16.678], [6.993, 8.212, 14.393], [7.654, 6.028, 17.327], [4.892, 9.239, 14.631], [4.914, 2.456, 17.193], [8.253, 2.255, 14.098], [1.203, 7.045, 15.499], [9.737, 1.241, 15.055], [2.971, 1.627, 13.651], [6.724, 6.92, 18.253], [0.875, 5.958, 13.822], [1.588, 6.029, 17.209], [0.472, 10.36, 14.276]]}, "structure_after_r2SCAN": {"cell_angstrom": [10.5, 10.5, 28.0], "elements": "O O Si O O O O O O Si Si Si Si O O Si O Si O O O Si Si O O Si O O Si O O O O Si O Si Si O O Si O O O O O O O O Si O O O Si O O O O Si Si Si Si O Si Si O O O O O Si O O Hf O O Hf O Hf Hf O O O Hf Hf O O Hf O Hf O Hf O O O Hf O Hf O O O O O Hf O O O O O O O O O O O O O O O O Hf O O Hf Hf O O O Hf O O Hf Hf O O O Hf O O Hf Hf O Hf Hf Hf O O B Mg Mg O O O O Mg Mg O Mg B O O Mg", "tags": "11001001010010001110111011101010100111100110100101100101011000010011101021212121212121112222221211111221222211121111211111121122221122221221212211111111111111111", "positions_angstrom": [[0.501, 10.506, 12.09], [7.56, 8.783, 11.876], [0.344, 5.976, 6.093], [9.718, 9.804, 5.282], [2.598, 1.518, 11.687], [4.152, 6.838, 7.78], [7.251, 0.693, 5.166], [0.871, 2.366, 13.169], [0.529, 8.757, 7.4], [6.706, 10.006, 11.26], [0.458, 9.596, 8.772], [3.5, 6.407, 6.353], [7.267, 7.586, 12.951], [6.832, 5.11, 6.643], [0.654, 3.058, 7.825], [5.507, 4.121, 6.511], [6.895, 10.252, 9.672], [0.946, 9.073, 11.118], [7.457, 5.269, 8.954], [6.113, 8.684, 7.786], [2.669, 2.339, 9.242], [6.213, 4.2, 9.258], [-0.166, 7.268, 13.218], [4.323, 5.068, 5.896], [2.59, 9.066, 11.814], [3.86, 9.326, 10.85], [6.323, 6.389, 12.383], [5.189, 3.599, 8.019], [1.081, 2.057, 8.969], [5.562, 2.706, 5.639], [7.149, 1.012, 11.881], [8.28, 10.356, 7.369], [8.034, 1.161, 17.41], [6.818, 10.139, 8.052], [4.544, 0.043, 5.249], [3.572, 1.61, 10.363], [5.709, 4.889, 12.164], [4.421, 8.223, 9.81], [9.998, 9.386, 10.046], [5.759, 1.071, 5.803], [3.595, 9.379, 7.4], [5.186, 9.728, 11.758], [7.008, 2.848, 9.78], [9.48, 6.137, 7.023], [6.793, 3.579, 12.29], [8.721, 3.647, 7.373], [3.735, 7.748, 5.391], [1.752, 9.08, 9.634], [0.486, 8.895, 5.766], [3.819, 0.137, 9.858], [8.711, 6.848, 13.26], [1.92, 6.02, 6.571], [4.563, 8.34, 8.204], [0.371, 2.225, 10.447], [1.916, 9.595, 5.321], [5.39, 4.819, 10.53], [0.292, 7.362, 5.197], [3.321, 9.574, 15.395], [6.5, 2.373, 11.231], [8.717, 0.44, 5.898], [3.476, 9.358, 5.772], [0.119, 4.393, 5.614], [10.071, 3.192, 6.608], [0.932, 1.553, 11.797], [9.642, 1.796, 5.896], [0.574, 0.648, 8.396], [4.526, 4.43, 13.17], [4.894, 2.198, 11.042], [6.337, 5.277, 14.877], [8.234, 5.179, 7.51], [0.332, 7.705, 11.76], [5.866, 0.78, 7.399], [6.278, 6.002, 21.243], [9.03, 3.98, 14.045], [4.529, 7.116, 20.952], [8.211, 5.272, 15.238], [6.276, 4.629, 22.715], [4.541, 4.099, 18.623], [1.03, 3.339, 22.343], [8.451, 3.805, 16.642], [2.78, 4.63, 22.714], [6.137, 0.183, 19.0], [8.029, 8.589, 22.338], [2.658, 2.047, 16.912], [1.031, 9.844, 20.756], [0.976, 0.797, 17.124], [7.963, 4.365, 18.596], [0.932, 3.376, 16.629], [2.778, 6.002, 21.24], [2.778, 9.879, 22.715], [9.779, 0.756, 21.239], [9.779, 4.632, 22.715], [2.779, 2.189, 22.769], [6.279, 7.439, 22.768], [1.074, 9.983, 18.651], [1.03, 4.593, 20.759], [9.155, 7.179, 17.695], [6.205, 5.968, 19.161], [4.302, 5.16, 16.875], [6.248, 2.402, 14.97], [5.154, 7.741, 17.898], [8.027, 4.594, 20.76], [8.029, 3.338, 22.342], [2.305, 10.561, 14.599], [9.779, 2.19, 22.767], [2.778, 7.438, 22.765], [4.529, 1.867, 20.952], [9.779, 7.442, 22.766], [2.62, 3.238, 18.575], [2.675, 8.132, 15.853], [9.799, 3.335, 18.71], [8.027, 9.843, 20.755], [6.465, 9.866, 16.127], [9.826, 0.516, 19.197], [9.959, 8.956, 17.844], [2.85, 0.538, 19.103], [8.028, 7.118, 20.951], [2.625, 8.524, 18.576], [6.382, 3.331, 18.848], [4.962, 3.899, 15.154], [7.454, 8.105, 18.469], [3.107, 2.858, 15.098], [9.749, 2.072, 16.878], [6.278, 0.753, 21.242], [9.75, 5.869, 19.048], [2.924, 5.701, 19.132], [9.778, 9.882, 22.708], [1.03, 8.589, 22.339], [4.528, 9.84, 20.758], [1.03, 1.87, 20.952], [8.074, 10.09, 18.589], [0.989, 4.498, 18.442], [4.53, 4.591, 20.757], [6.28, 2.189, 22.768], [6.279, 9.88, 22.714], [4.529, 8.586, 22.341], [9.554, 6.639, 15.903], [8.028, 1.87, 20.951], [2.778, 0.753, 21.243], [3.217, 6.844, 17.5], [1.028, 7.119, 20.95], [4.391, 9.688, 18.614], [9.778, 6.004, 21.243], [4.53, 3.338, 22.341], [0.115, 8.492, 14.253], [3.715, 10.461, 16.76], [6.02, 9.163, 15.077], [0.445, 4.054, 14.044], [6.201, 1.299, 16.626], [6.818, 8.272, 14.348], [7.38, 6.14, 17.262], [4.702, 9.277, 14.613], [4.649, 2.55, 17.168], [8.006, 2.323, 14.083], [0.964, 7.12, 15.464], [9.509, 1.321, 15.031], [2.805, 1.7, 13.647], [6.447, 7.027, 18.191], [0.67, 5.993, 13.813], [1.335, 6.115, 17.156], [0.269, 10.43, 14.259]]}, "run_times": ["melt and quench of 2 cells with the learned potential PET-MAD, 64 runs (161 atoms): 2,740 to 5,607 s each on 4 vCPUs (AMD EPYC, Intel Xeon).", "r²SCAN relaxation, 128 runs (161 atoms): 110 to 922 s each on 16 vCPUs (AMD EPYC, Intel Xeon).", "HSE06 single point, 4 runs (161 atoms): 529 to 701 s each on 16 vCPUs (AMD EPYC, Intel Xeon)."]}